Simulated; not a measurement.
{"formula": "InSbSe2", "space_group": "R-3m", "property": "Seebeck coefficient against doping and temperature", "of": {"carriers": "holes"}, "method": {"name": "Boltzmann equation at a constant relaxation time, on r²SCAN's bands with spin–orbit coupling and without rVV10", "program": "The DFT code and BoltzTraP2 26.3.1", "known_error": "In our tests on six undoped semimetals at 300 K, it had the wrong sign in four, and missed the measured coefficients by 9 to 177 μV/K. In later tests with the DFT code on ScAs and WSi₂, whose bands overlap by over 1 eV, it had the right signs, and missed their small coefficients by up to 7 μV/K. Our only test on a doped crystal whose bands overlap by over 0.1 eV in r²SCAN was Cu₃SbSe₄, which is really a semiconductor, and there it missed measured coefficients by up to 340 μV/K."}, "notes": ["BoltzTraP2 interpolated the bands from 755 k-points that symmetry leaves distinct, and misses further points near the edges by about 2 meV.", "Each mass is that of one parabolic band with as many holes and the same conductivity or Seebeck coefficient. Those are of the holes alone, and count the undoped crystal's own among them.", "The values without an axis are for grains of all orientations side by side.", "While one sign of carrier conducts, the coefficient depends on how the relaxation time changes with energy, and not on its length. The second set of values has scattering in proportion to the density of states, which in doped crystals missed measurements by more, nearly always falling short, and sometimes had the wrong sign. Among undoped semimetals it had the measured sign in CoSi, NbP, NbAs, TaAs and ScAs, but on r²SCAN's bands not in Fe₂VAl.", "Doping only moves the Fermi level in the static crystal's bands, which is crude at 10²¹ per cm³. Phonon drag and polarons are left out, and whether the crystal can be so doped or so heated isn't calculated."], "caution": "Some of these results are doubtful; see the notes after them.", "structure": {"cell": {"a": 4.182, "c": 21.112}, "sites": [["In", "3a", 0, 0, 0], ["Sb", "3b", 0, 0, 0.5], ["Se", "6c", 0, 0, 0.2445]], "relaxed_in": "r²SCAN+rVV10", "starting_structure": "a calculated one from the Alexandria database"}, "values": {"net_doping_per_cm3": [1e+18, 1e+19, 1e+20, 1e+21], "seebeck_coefficient_microvolt_per_K": {"300 K": [4, 12, 73, 39], "600 K": [26, 34, 92, 71], "900 K": [32, 37, 78, 95]}, "seebeck_coefficient_with_scattering_by_density_of_states_microvolt_per_K": {"300 K": [23, 26, 2, 15], "600 K": [18, 18, 17, 22], "900 K": [17, 17, 20, 25]}, "seebeck_coefficient_by_axis_microvolt_per_K": {"a": {"300 K": [-13, -5, 69, 40], "600 K": [9, 17, 79, 73], "900 K": [19, 23, 65, 96]}, "c": {"300 K": [47, 53, 79, 37], "600 K": [66, 73, 117, 69], "900 K": [61, 65, 103, 94]}}, "conductivity_over_relaxation_time_1e18_per_ohm_m_s": {"300 K": [19, 19, 30, 170], "600 K": [29, 29, 36, 160], "900 K": [45, 45, 50, 150]}, "conductivity_over_relaxation_time_by_axis_1e18_per_ohm_m_s": {"a": {"300 K": [20, 20, 29, 160], "600 K": [31, 31, 36, 160], "900 K": [46, 46, 50, 150]}, "c": {"300 K": [16, 16, 31, 190], "600 K": [26, 26, 37, 180], "900 K": [42, 43, 49, 170]}}, "undoped_seebeck_coefficient_microvolt_per_K": {"300 K": 3, "600 K": 25, "900 K": 31}, "undoped_seebeck_coefficient_with_scattering_by_density_of_states_microvolt_per_K": {"300 K": 22, "600 K": 18, "900 K": 17}, "undoped_seebeck_coefficient_by_axis_microvolt_per_K": {"a": {"300 K": -14, "600 K": 8, "900 K": 18}, "c": {"300 K": 47, "600 K": 65, "900 K": 60}}, "undoped_conductivity_over_relaxation_time_1e18_per_ohm_m_s": {"300 K": 19, "600 K": 29, "900 K": 45}, "undoped_conductivity_over_relaxation_time_by_axis_1e18_per_ohm_m_s": {"a": {"300 K": 20, "600 K": 31, "900 K": 46}, "c": {"300 K": 16, "600 K": 26, "900 K": 42}}, "undoped_carriers_of_each_sign_per_cm3": {"300 K": 3.3e+19, "600 K": 6.4e+19, "900 K": 1.2e+20}, "fermi_level_below_the_valence_band_top_eV": {"300 K": [0.15, 0.16, 0.23, 0.44], "600 K": [0.15, 0.15, 0.2, 0.43], "900 K": [0.15, 0.15, 0.19, 0.41]}, "conductivity_mass_in_electron_masses": {"300 K": [0.078, 0.08, 0.1, 0.16], "600 K": [0.1, 0.1, 0.12, 0.17], "900 K": [0.13, 0.13, 0.14, 0.18]}, "seebeck_mass_in_electron_masses": {"300 K": [0.34, 0.36, 0.63, 1.3], "600 K": [0.61, 0.62, 0.78, 1.2], "900 K": [0.86, 0.86, 0.93, 1.2]}, "highest_power_factor_over_relaxation_time_1e10_W_per_m_K2_s": {"300 K": 31, "600 K": 92, "900 K": 140}, "doping_at_that_power_factor_per_cm3": {"300 K": 5e+20, "600 K": 6e+20, "900 K": 8e+20}, "seebeck_coefficient_at_that_power_factor_microvolt_per_K": {"300 K": 55, "600 K": 91, "900 K": 103}, "with_a_coefficient_of_at_least_100_microvolt_per_K": {"highest_power_factor_over_relaxation_time_1e10_W_per_m_K2_s": {"600 K": 90}, "doping_at_that_power_factor_per_cm3": {"600 K": 5e+20}, "seebeck_coefficient_at_that_power_factor_microvolt_per_K": {"600 K": 100}}, "overlap_of_these_bands_eV": 0.18}, "ground_state": {"method": "r²SCAN+rVV10", "program": "dft", "energy_above_hull_meV_per_atom": 162, "magnetic_order": "none"}, "notes_on_the_results": {"notes": ["The undoped crystal's own electrons and holes change the coefficient by 10 μV/K or more up to 10²⁰ per cm³ at 300 K, up to 10²⁰ at 600 K and up to 10²⁰ at 900 K, and the second set's often at heavier doping and lower temperature too. Those values hang on the overlap, and on giving electrons and holes the same relaxation time. r²SCAN can close a real gap. HSE06 gives these bands no gap.", "The bands have an overlap of 0.18 eV, against an overlap of 0.28 eV without spin–orbit coupling. A narrow gap or an overlap can change much with the method, and these results with it.", "Within 0.3 eV of their top, the valence bands have maxima at a point near k = (0.18, 0, 1.12) (6 valleys), at a point near k = (0.21, 0.21, 0) (6 valleys, 0.12 eV lower) and at a point near k = (0.06, 0.46, 0.93) (6 valleys, 0.23 eV lower). Here k is in the reciprocal axes of the conventional cell. Valleys with a barrier of under 15 meV between them count as one.", "If the real crystal has a gap, even HSE06 may leave it too narrow or closed, since the structure was relaxed without one, which can move the bonds that set it.", "The undoped values hang on the overlap, and the coefficient above all on the assumption that electrons and holes have the same relaxation time.", "The highest power factor is sought among the dopings of 10¹⁷ to 10²¹ per cm³ that give the coefficient the carriers' own sign, and leave the Fermi level within 0.5 eV of the overlap. At 300 and 600 K its coefficient is under 100 μV/K in size, so the carriers' own conduction of heat would leave a poor thermoelectric."]}, "run_times": {"this_property": ["r²SCAN single point, 3 runs (4 atoms): from 2 s (108 k-points) to 10 s (2,048 k-points) on 4 vCPUs, summing to 16 s.", "r²SCAN single point with band energies, 3 runs (4 atoms, 500 k-points): from 7 s (bands at 213 k-points) to 9 s (bands at 33 k-points) on 4 vCPUs (AMD EPYC), summing to 25 s.", "r²SCAN single point with band energies (4 atoms, 500 k-points, bands at 666 k-points): 7 s on 16 vCPUs (AMD EPYC).", "r²SCAN+SOC single point with band energies, 4 runs (4 atoms, 500 k-points): from 8 s (bands at 48 k-points) to 17 s (bands at 266 k-points) on 16 vCPUs (AMD EPYC), summing to 51 s.", "BoltzTraP2, band interpolation and Boltzmann transport (4 atoms, 4 bands, 755 irreducible k-points): 28 s on 4 vCPUs (Intel Xeon).", "BoltzTraP2, band interpolation and search for valleys (4 atoms, 4 bands, 755 irreducible k-points): 27 s on 4 vCPUs (Intel Xeon).", "Together these used 22 vCPU-minutes."]}}